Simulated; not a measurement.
{"formula": "Ba7BiS5", "space_group": "Cmcm", "property": "Bader charges", "method": {"name": "r²SCAN+rVV10, with Bader's analysis of the density", "program": "our DFT code", "known_error": "In our tests on over 100 crystals, our DFT code's and VASP's mean charges of an element differed by 0.01 e in the median, and by about 0.3 e at most, in perchlorates, where our DFT code's match a calculation with all the electrons."}, "notes": ["Sites are numbered by element in the order of the structure's list, and are given only where an element's atoms differ by 0.05 e or more.", "A Bader charge is not an oxidation state: in a salt it's usually smaller, and in an alloy it also counts how the atoms share the space.", "Our own script averages the atoms' charges, and gives any maximum of the density on a bond between two like atoms of a non-metal or metalloid to those atoms.", "Electrons between the atoms, as in an electride, count as an atom's unless the density has a maximum there.", "The values leave out spin–orbit coupling.", "The remaining notes are on the crystal's structure and ground state.", "r²SCAN+rVV10 can give a metal moments that are too large, or that the real one lacks, and can choose the wrong order."], "caution": "The crystal's structure or ground state is in some doubt; see the notes after the results.", "structure": {"cell": {"a": 4.64, "b": 14.915, "c": 26.928}, "sites": [["Ba", "4c", 0, 0.4697, 0.25], ["Ba", "8f", 0, 0.0916, 0.6075], ["Ba", "8f", 0, 0.177, 0.1738], ["Ba", "8f", 0, 0.3645, 0.5344], ["Bi", "4c", 0, 0.7945, 0.25], ["S", "4a", 0, 0, 0], ["S", "8f", 0, 0.2721, 0.0715], ["S", "8f", 0, 0.4583, 0.6395]], "relaxed_in": "r²SCAN+rVV10", "starting_structure": "a calculated one from the Alexandria database"}, "values": {"mean_charges_e": {"Ba": 1.34, "Bi": -1.85, "S": -1.48}, "charges_of_unlike_sites_e": {"Ba1": 1.1, "Ba2": 1.43, "Ba3": 1.26, "Ba4": 1.45}, "mean_basin_volumes_Å3": {"Ba": 30.4, "Bi": 61.4, "S": 37.7}, "electrons_outside_the_atoms_per_formula_unit": 0.14}, "ground_state": {"method": "r²SCAN+rVV10", "program": "our DFT code", "energy_above_hull_meV_per_atom": 28, "magnetic_order": "ferromagnetic", "kind_of_order_is_decided_in_this_method": false}, "notes_on_the_results": {"notes": ["The density has maxima away from the nuclei, whose 0.14 electrons per formula unit belong to no atom.", "The remaining notes are on the crystal's structure and ground state.", "The magnetic order is undecided, since a rougher run with opposed spins, which are slight within the atomic spheres, ended near or below parallel spins and wasn't followed up.", "The ground state's bands, in r²SCAN+rVV10, touch or overlap only slightly, and that functional can close a real gap."]}, "run_times": {"this_property": ["Our DFT code, r²SCAN+rVV10 single point with Bader charges (26 atoms, 96 k-points, spin-polarised): 2.4 min on 16 vCPUs (AMD EPYC)."]}}